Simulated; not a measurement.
{"formula": "HfZr12Bi3", "space_group": "Pmmm", "property": "optical response and colour of a metal", "method": {"name": "r²SCAN", "program": "dft", "known_error": "In our tests on 21 metals, its reflectance near 633 nm missed the measured one by 4 percentage points in the median, but by 19 to 28 in copper, TiN and AuAl₂, and in an earlier test by 38 in VN."}, "notes": ["The spectrum is that of independent particles, without local fields or spin–orbit coupling. The free electrons' damping isn't calculated, but taken as 0.1 eV. The transitions between bands are smeared by 0.1 eV, and their lifetimes, which would smooth peaks and dips, are left out.", "A reflectance is a flat surface's at normal incidence, and the colour is that of its mirror reflection in daylight. They and ε are means over polarisations. The film is free-standing and has that mean ε, and the sunlight is AM1.5G. The sphere is far smaller than the wavelength, and a value for a range is a mean over photon energy.", "The lowest plasmon is taken as the first energy at which ε₁ rises through zero with an ε₂ under 2, or under 5 if that zero is sharp. The strongest peak of energy loss can lie far higher. Over 8 eV ε₁ often grazes zero, so the plasmon can be many eV wide, and another zero could have counted. Its energy hasn't been tested against measurement."], "values": {"unscreened_plasma_energy_of_free_electrons_eV": 2.47, "least_unscreened_plasma_energy_over_polarisations_eV": 1.84, "polarisation_of_plasmon_and_onset": "along b", "lowest_plasmon_eV": 16.84, "interband_onset_eV": null, "reflectance_percent": {"450 nm": 50, "550 nm": 58, "633 nm": 59, "650 nm": 59}, "permittivity_at_633_nm": {"ε1": -3.2, "ε2": 24}, "interband_ε2": {"0.5 eV": 110, "0.75 eV": 67, "1 eV": 40, "1.25 eV": 28, "1.5 eV": 25, "2 eV": 23, "3 eV": 12, "5 eV": 10}, "plasmonic_quality_−ε1/ε2_at_633_nm": 0.14, "colour_CIELAB": {"L*": 81, "a*": -2, "b*": 7, "C*": 7}, "sunlight_absorbed_by_an_opaque_piece_percent": 39, "daylight_through_a_10_nm_film_percent": 22, "width_of_hyperbolic_range_eV": 0.0, "absorption_of_a_small_sphere_in_water_um2_per_um3": {"400 to 700 nm": 16, "700 to 1350 nm": 5.1}, "mean_interband_ε2_from_800_to_2500_nm": 49}, "structure": {"cell": {"a": 5.676, "b": 5.709, "c": 11.397}, "sites": [["Hf", "1a", 0, 0, 0], ["Zr", "2k", 0.2428, 0.5, 0], ["Zr", "2l", 0.25, 0.5, 0.5], ["Zr", "2s", 0.5, 0, 0.1261], ["Zr", "2s", 0.5, 0, 0.3784], ["Zr", "4u", 0, 0.2459, 0.2471], ["Bi", "1c", 0, 0, 0.5], ["Bi", "2t", 0.5, 0.5, 0.2517]], "relaxed_in": "r²SCAN", "starting_structure": "a guess, made by putting other elements into another crystal's structure, and relaxing or resizing it with learned potentials"}, "ground_state": {"method": "r²SCAN", "program": "dft", "energy_above_hull_meV_per_atom": 41, "magnetic_order": "none"}, "notes_on_the_results": {"notes": ["The free electrons' plasma energy is 2.47 eV (2.7 along a, 2.8 along b and 1.8 along c). The plasmon is given for light polarised along b, where the crystal conducts best. That polarisation's ε₁ first rises through zero at 1.68 eV, but with an ε₂ of 23 that is too damped to count as a plasmon. The lowest zero that is sharp, or has little loss, is the plasmon at 16.84 eV.", "For light polarised along b, the ε₂ of the transitions between bands is already over 1 at 0.3 eV, the lowest energy that is looked at, so no onset is given. A clear window, in which it stays under 1 just above the plasmon, is looked for only where the plasmon lies under 5 eV.", "The absorption of a small sphere of it in water has no strong, clear peak between 0.5 and 5 eV, but rises to 50 μm² per μm³ by 5 eV. The sphere's plasmon needs ε₁ near −3.5 and a small ε₂.", "From 2.97 eV to 3.82 eV, ε₁ is negative for one polarisation and positive for another, and that is the widest of several such stretches. But to count as hyperbolic it has to be larger in size than ε₂ in both, and no such range is 0.05 eV wide. Within that stretch it comes nearest at 3.28 eV, where ε is −0.19 + 12i along a, 0.64 + 12i along b and −0.61 + 13i along c."]}, "run_times": {"this_property": ["r²SCAN single point with independent-particle optics (16 atoms, 180 k-points, 90-point k-mesh for the optics, 280 bands, k·p interpolation between the k-points): 98 s on 16 vCPUs (Intel Xeon)."]}}